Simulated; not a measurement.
{"material": "Cr on AlP(001)", "family": "semiconductors under one contact", "design": {"semiconductor": "AlP", "face": "(001)", "contact": "Cr"}, "name": "Cr on AlP(001)", "semiconductor": "AlP", "semiconductor_face": "(001)", "contact": "Cr", "contact_structure": "bcc", "contact_space_group": "Im-3m", "spin": "none, so any magnetic order is left out", "terminating_element": null, "segregated_element": null, "method": "Periodic cells of alternating semiconductor and contact, each with two interfaces and its own orientation of the contact, which takes the strain. The learned potential PET-MAD chose each cell's endings and arrangement. Our DFT code then relaxed all but the semiconductor's middle in r²SCAN (PAW, 480 eV). A barrier joins r²SCAN's Fermi level to the bulk's HSE06 band edges through the electrostatic potential in that middle, with spin–orbit coupling in the valence edge. It and the interface energy are means of the cell's two interfaces. The interface energy is against the bulk semiconductor and the strained contact, whose strain energy is the learned potential's, at the chemical potentials given, which are in the middle of any range that is left free, and against the pure element for any added atoms. That with no reservoir has each cell at the potentials that favour it least, of those that the two crystals allow. A relaxation has settled once its forces are under 0.12 eV/Å and the next step promises under 0.03 eV, or once they are under 0.35 eV/Å and two steps have gained under 0.03 eV.", "check_against_measurements": {"summary": "The calculated electron barriers were compared with 84 published values, for cleanly laid metals and a few silicides on 16 semiconductors, and their difference between two semiconductors under one contact was 0.42 eV off (root mean square), or 0.38 eV without two partly finished cases. Diamond, SiC, GaN and ZnO were then set aside, as their barriers had been 0.6 to 1.2 eV off in separate checks of changing the contact, and on the other eleven it was 0.30 eV off, against 0.58 eV for predicting none, with barriers that were 0.16 eV too low on average, and nearly 0.4 eV on ZnS, ZnTe and CdTe. The difference between two contacts on one III–V crystal was worse than predicting none, and so was that between two nitrides or other such compounds on Si or Ge. On Ge, counting a later comparison, six of the seven contacts that were calculated under 0.35 eV measure 0.49 to 0.60. The ordered alloys, InAs, GaSb, AlSb, AlP, BP, BAs, BeTe, CdSe, the polar faces of CdS, compound contacts on any of these but Si and Ge, hole barriers, interface energies and the effect of changing the face are unchecked.", "properties": {"electron barrier": {"bar": "missed, with an error in a change of 0.42 eV, against a bar of 0.40 and 1.50 for predicting no change, once two partly finished cases are counted", "least_change_taken_as_resolved": "0.45 eV"}}, "failed": {"a barrier's change between two contacts on one III–V crystal": "an error in a change of 0.22 eV, against a bar of 0.40 and 0.17 for predicting no change", "a barrier's change between two nitrides or other such compounds on Si or Ge": "an error in a change of 0.36 eV, against a bar of 0.40 and 0.26 for predicting no change"}}, "notes": ["every interface is clean and at 0 K; the search lets the outer 3 to 4 Å of each crystal mix, which for a reactive metal can take up most or all of the contact, as that may be only 11 Å thick", "the search is short and can miss the lowest arrangement, and the barriers have no image lowering or band bending", "the k-mesh is shifted to leave out the zone's centre, so states at a band's very edge aren't sampled; a negative barrier means that the Fermi level lies in the band, and its size is rough", "VASP supplied the band edges' small steps from the k-mesh to the true extrema, and the spin–orbit shift"], "caution": "Some of these results are doubtful; see the notes after them.", "electron_barrier_eV": 0.75, "hole_barrier_eV": 1.5, "hse06_band_gap_eV": 2.26, "interface_energy_J_per_m2": 1.51, "interface_energy_with_no_reservoir_J_per_m2": 2.0, "values_are": "means over the cells", "cells_without_a_result": 0, "barrier_standard_error_eV": 0.11, "barrier_standard_error_is": "from the difference between a cell's two interfaces", "chemical_potentials_against_the_elements_eV": {"Al": -0.75, "P": -0.75, "Cr": 0.0}, "cells": [{"contact_face": "(100)", "contact_strains_percent": [1.9, 1.9], "area_angstrom2": 74.9, "formula": "Al40Cr82P48", "electron_barrier_eV": 0.61, "hole_barrier_eV": 1.64, "interface_energy_J_per_m2": 1.53, "rough_electron_barriers_at_the_semiconductors_upper_and_lower_faces_from_the_field_in_its_middle_eV": [0.84, 0.38], "k_mesh": [4, 4, 1], "largest_force_eV_per_angstrom": 0.05, "relaxation_settled": true, "thickest_mixed_layer_angstrom": 0.4, "contact_atoms": 82, "contact_atoms_over_3.6_angstrom_from_the_semiconductors": 48, "structure_from_the_learned_potential": {"lattice_angstrom": [[3.869, 7.738, 0.0], [-7.738, 3.869, 0.0], [-2.753, 2.715, 35.954]], "species": ["Cr", "Cr", "Cr", "Cr", "Cr", "Cr", "Cr", "Cr", "Cr", "Cr", "Cr", "Cr", "Cr", "Cr", "Cr", "Cr", "Cr", "Cr", "Cr", "Cr", "Cr", "Cr", "Cr", "Cr", "Cr", "Cr", "Cr", "P", "P", "P", "P", "P", "P", "P", "Al", "Al", "Al", "Al", "Al", "P", "P", "P", "P", "P", "Al", "Al", "Al", "Al", "Al", "P", "P", "P", "P", "P", "Al", "Al", "Al", "Al", "Al", "P", "P", "P", "P", "P", "Al", "Al", "Al", "Al", "Al", "P", "P", "P", "P", "P", "Al", "Al", "Al", "Al", "Al", "P", "P", "P", "P", "P", "Al", "Al", "Al", "Al", "Al", "P", "P", "P", "P", "P", "Al", "Al", "Al", "Al", "Al", "P", "P", "P", "P", "P", "Al", "Al", "Al", "Al", "Al", "Cr", "P", "P", "P", "P", "P", "P", "Cr", "Cr", "Cr", "Cr", "Cr", "Cr", "Cr", "Cr", "Cr", "Cr", "Cr", "Cr", "Cr", "Cr", "Cr", "Cr", "Cr", "Cr", "Cr", "Cr", "Cr", "Cr", "Cr", "Cr", "Cr", "Cr", "Cr", "Cr", "Cr", "Cr", "Cr", "Cr", "Cr", "Cr", "Cr", "Cr", "Cr", "Cr", "Cr", "Cr", "Cr", "Cr", "Cr", "Cr", "Cr", "Cr", "Cr", "Cr", "Cr", "Cr", "Cr", "Cr", "Cr", "Cr"], "cartesian_positions_angstrom": [[0.028, 3.926, -14.636], [-3.842, 9.088, -14.602], [-5.131, 6.503, -14.606], [-3.841, 2.635, -14.609], [-2.551, 5.219, -14.6], [1.317, 6.511, -14.565], [-1.264, 1.344, -14.573], [-1.258, 7.797, -14.56], [-6.427, 3.926, -14.559], [-1.905, 9.733, -13.232], [-0.608, 5.865, -13.192], [0.666, 1.986, -13.193], [0.687, 8.446, -13.174], [-3.211, 7.141, -13.184], [-4.474, 4.58, -13.187], [3.242, 7.148, -13.169], [1.954, 4.564, -13.168], [-1.898, 3.29, -13.168], [0.034, 3.925, -11.936], [-3.834, 9.059, -11.82], [-3.853, 2.681, -11.819], [-5.156, 6.456, -11.813], [-2.526, 5.254, -11.798], [1.309, 6.512, -11.707], [-1.252, 1.338, -11.71], [-1.246, 7.728, -11.7], [-6.437, 3.998, -11.688], [-1.903, 9.731, -10.754], [0.651, 8.513, -10.685], [3.267, 7.084, -10.672], [-3.342, 7.158, -10.656], [-4.329, 4.581, -10.616], [-0.487, 5.676, -10.588], [0.534, 2.176, -10.583], [1.76, 5.912, -9.114], [-1.698, 1.851, -9.096], [-2.194, 5.782, -8.966], [-5.579, 5.794, -8.91], [-1.943, 9.667, -8.48], [1.968, 3.957, -7.658], [-1.955, 3.796, -7.654], [1.933, 7.745, -7.562], [-1.922, 7.631, -7.427], [-5.83, 3.954, -7.397], [0.048, 7.738, -6.125], [-3.819, 3.856, -6.141], [-3.912, 7.753, -6.143], [-0.064, -0.001, -6.113], [0.005, 3.873, -6.229], [0.0, 9.673, -4.788], [-3.869, 5.804, -4.788], [-3.869, 9.673, -4.788], [0.0, 1.935, -4.788], [0.0, 5.804, -4.788], [1.935, 5.804, -3.42], [-1.935, 1.935, -3.42], [-1.935, 5.804, -3.42], [-1.935, 9.673, -3.42], [-5.804, 5.804, -3.42], [1.935, 7.738, -2.052], [-1.935, 3.869, -2.052], [-1.935, 7.738, -2.052], [-5.804, 3.869, -2.052], [1.935, 3.869, -2.052], [-3.869, 7.738, -0.684], [0.0, 0.0, -0.684], [0.0, 3.869, -0.684], [0.0, 7.738, -0.684], [-3.869, 3.869, -0.684], [-3.869, 9.673, 0.684], [0.0, 1.935, 0.684], [0.0, 5.804, 0.684], [-3.869, 1.935, 0.684], [-3.869, 5.804, 0.684], [-1.935, 5.804, 2.052], [-1.935, 9.673, 2.052], [-5.804, 5.804, 2.052], [1.935, 5.804, 2.052], [-1.935, 1.935, 2.052], [-1.935, 7.738, 3.42], [-5.804, 3.869, 3.42], [1.935, 3.869, 3.42], [1.935, 7.738, 3.42], [-1.935, 3.869, 3.42], [0.0, 3.869, 4.788], [0.0, 7.738, 4.788], [-3.869, 3.869, 4.788], [-3.869, 7.738, 4.788], [0.0, 0.0, 4.788], [0.068, 5.806, 6.146], [-3.876, 1.947, 6.166], [-3.911, 5.782, 6.195], [-3.925, 9.686, 6.165], [0.033, 1.926, 6.151], [-1.885, 5.731, 7.422], [-1.984, 9.76, 7.488], [-1.9, 1.968, 7.489], [1.935, 5.801, 7.633], [-5.848, 5.754, 7.637], [-1.986, 7.723, 8.65], [2.044, 7.833, 8.938], [-1.738, 3.872, 8.882], [1.785, 3.842, 9.007], [-5.89, 3.806, 9.07], [-0.054, 8.159, 9.885], [-3.867, 7.422, 10.027], [-3.759, 3.936, 10.06], [0.026, 3.536, 10.735], [-0.843, 0.713, 11.112], [-6.118, 3.519, 11.547], [-3.426, 2.062, 11.64], [-4.771, 5.896, 11.685], [-3.251, 8.855, 11.752], [1.809, 6.026, 11.887], [-0.771, 7.219, 11.888], [-2.004, 4.686, 11.894], [-4.016, 4.022, 12.781], [-6.666, 5.327, 12.789], [-2.752, 6.649, 12.815], [-1.451, 2.692, 12.851], [-0.1, 5.301, 12.889], [-5.243, 7.943, 12.907], [-3.988, 10.606, 12.931], [1.144, 7.945, 12.969], [-1.384, 9.232, 12.964], [0.511, 3.413, 14.244], [-4.681, 6.003, 14.249], [-0.788, 0.864, 14.261], [-3.38, 8.566, 14.292], [-2.077, 4.692, 14.305], [-3.344, 2.13, 14.315], [-5.941, 3.434, 14.323], [1.804, 5.992, 14.334], [-0.787, 7.283, 14.35], [-6.589, 5.365, 15.655], [-4.014, 4.069, 15.66], [-2.721, 6.636, 15.671], [-0.14, 5.343, 15.691], [-1.435, 2.775, 15.697], [-5.299, 7.931, 15.701], [-4.013, 10.516, 15.712], [-1.434, 9.226, 15.73], [1.147, 7.929, 15.735], [-4.656, 5.999, 17.094], [-2.078, 4.705, 17.109], [0.502, 3.417, 17.099], [-5.946, 3.42, 17.123], [-3.369, 2.128, 17.121], [-0.789, 0.84, 17.109], [-3.367, 8.576, 17.106], [-0.79, 7.283, 17.129], [1.792, 5.995, 17.125], [-6.593, 5.353, 18.514], [-4.015, 4.063, 18.523], [-1.435, 2.774, 18.54], [-4.012, 10.514, 18.542], [-1.435, 9.224, 18.546], [1.146, 7.932, 18.54], [-5.304, 7.932, 18.528], [-2.724, 6.64, 18.51], [-0.146, 5.35, 18.523], [-0.79, 0.84, 19.947], [-5.948, 3.422, 19.962], [-3.371, 2.127, 19.965], [1.79, 5.998, 19.957], [-3.368, 8.577, 19.946], [-0.788, 7.287, 19.96], [0.501, 3.417, 19.949], [-4.662, 5.998, 19.949], [-2.082, 4.707, 19.946]]}, "structure_relaxed_in_r2scan": {"lattice_angstrom": [[3.869, 7.738, 0.0], [-7.738, 3.869, 0.0], [-2.74, 2.726, 35.846]], "species": ["Cr", "Cr", "Cr", "Cr", "Cr", "Cr", "Cr", "Cr", "Cr", "Cr", "Cr", "Cr", "Cr", "Cr", "Cr", "Cr", "Cr", "Cr", "Cr", "Cr", "Cr", "Cr", "Cr", "Cr", "Cr", "Cr", "Cr", "P", "P", "P", "P", "P", "P", "P", "Al", "Al", "Al", "Al", "Al", "P", "P", "P", "P", "P", "Al", "Al", "Al", "Al", "Al", "P", "P", "P", "P", "P", "Al", "Al", "Al", "Al", "Al", "P", "P", "P", "P", "P", "Al", "Al", "Al", "Al", "Al", "P", "P", "P", "P", "P", "Al", "Al", "Al", "Al", "Al", "P", "P", "P", "P", "P", "Al", "Al", "Al", "Al", "Al", "P", "P", "P", "P", "P", "Al", "Al", "Al", "Al", "Al", "P", "P", "P", "P", "P", "Al", "Al", "Al", "Al", "Al", "Cr", "P", "P", "P", "P", "P", "P", "Cr", "Cr", "Cr", "Cr", "Cr", "Cr", "Cr", "Cr", "Cr", "Cr", "Cr", "Cr", "Cr", "Cr", "Cr", "Cr", "Cr", "Cr", "Cr", "Cr", "Cr", "Cr", "Cr", "Cr", "Cr", "Cr", "Cr", "Cr", "Cr", "Cr", "Cr", "Cr", "Cr", "Cr", "Cr", "Cr", "Cr", "Cr", "Cr", "Cr", "Cr", "Cr", "Cr", "Cr", "Cr", "Cr", "Cr", "Cr", "Cr", "Cr", "Cr", "Cr", "Cr", "Cr"], "cartesian_positions_angstrom": [[0.023, 3.917, -14.596], [-3.85, 9.081, -14.554], [-5.133, 6.495, -14.567], [-3.846, 2.624, -14.562], [-2.559, 5.207, -14.562], [1.312, 6.509, -14.528], [-1.267, 1.33, -14.535], [-1.268, 7.784, -14.532], [-6.429, 3.92, -14.533], [-1.913, 9.724, -13.172], [-0.62, 5.864, -13.149], [0.665, 1.969, -13.151], [0.671, 8.424, -13.127], [-3.198, 7.128, -13.147], [-4.498, 4.574, -13.155], [3.244, 7.154, -13.13], [1.956, 4.564, -13.157], [-1.913, 3.273, -13.163], [0.023, 3.916, -11.968], [-3.84, 9.04, -11.792], [-3.859, 2.668, -11.798], [-5.163, 6.455, -11.804], [-2.532, 5.236, -11.794], [1.302, 6.515, -11.686], [-1.26, 1.311, -11.688], [-1.269, 7.736, -11.701], [-6.426, 3.963, -11.693], [-1.913, 9.719, -10.703], [0.634, 8.509, -10.624], [3.275, 7.064, -10.619], [-3.382, 7.153, -10.591], [-4.307, 4.554, -10.576], [-0.472, 5.608, -10.558], [0.508, 2.222, -10.559], [1.724, 5.913, -9.101], [-1.69, 1.848, -9.082], [-2.196, 5.805, -8.979], [-5.552, 5.81, -8.951], [-1.954, 9.678, -8.448], [1.96, 3.953, -7.668], [-1.948, 3.807, -7.668], [1.939, 7.744, -7.557], [-1.917, 7.626, -7.417], [-5.822, 3.985, -7.405], [0.055, 7.74, -6.126], [-3.814, 3.854, -6.154], [-3.917, 7.754, -6.153], [-0.056, -0.001, -6.12], [0.004, 3.872, -6.241], [0.0, 9.673, -4.788], [-3.869, 5.804, -4.788], [-3.869, 9.673, -4.788], [0.0, 1.935, -4.788], [0.0, 5.804, -4.788], [1.935, 5.804, -3.42], [-1.935, 1.935, -3.42], [-1.935, 5.804, -3.42], [-1.935, 9.673, -3.42], [-5.804, 5.804, -3.42], [1.935, 7.738, -2.052], [-1.935, 3.869, -2.052], [-1.935, 7.738, -2.052], [-5.804, 3.869, -2.052], [1.935, 3.869, -2.052], [-3.869, 7.738, -0.684], [0.0, 0.0, -0.684], [0.0, 3.869, -0.684], [0.0, 7.738, -0.684], [-3.869, 3.869, -0.684], [-3.869, 9.673, 0.684], [0.0, 1.935, 0.684], [0.0, 5.804, 0.684], [-3.869, 1.935, 0.684], [-3.869, 5.804, 0.684], [-1.935, 5.804, 2.052], [-1.935, 9.673, 2.052], [-5.804, 5.804, 2.052], [1.935, 5.804, 2.052], [-1.935, 1.935, 2.052], [-1.935, 7.738, 3.42], [-5.804, 3.869, 3.42], [1.935, 3.869, 3.42], [1.935, 7.738, 3.42], [-1.935, 3.869, 3.42], [0.0, 3.869, 4.788], [0.0, 7.738, 4.788], [-3.869, 3.869, 4.788], [-3.869, 7.738, 4.788], [0.0, 0.0, 4.788], [0.062, 5.807, 6.145], [-3.879, 1.944, 6.158], [-3.912, 5.786, 6.185], [-3.937, 9.683, 6.16], [0.025, 1.926, 6.149], [-1.892, 5.72, 7.431], [-1.994, 9.749, 7.476], [-1.912, 1.965, 7.502], [1.923, 5.81, 7.644], [-5.846, 5.752, 7.631], [-2.006, 7.72, 8.645], [2.036, 7.832, 8.959], [-1.741, 3.873, 8.897], [1.777, 3.837, 9.01], [-5.875, 3.795, 9.047], [-0.065, 8.161, 9.866], [-3.882, 7.447, 10.045], [-3.76, 3.888, 10.078], [0.05, 3.545, 10.785], [-0.827, 0.724, 11.149], [-6.156, 3.548, 11.517], [-3.369, 2.037, 11.662], [-4.779, 5.906, 11.707], [-3.189, 8.9, 11.714], [1.815, 6.024, 11.897], [-0.778, 7.248, 11.858], [-1.96, 4.708, 11.845], [-3.982, 4.013, 12.747], [-6.663, 5.328, 12.822], [-2.734, 6.651, 12.826], [-1.423, 2.716, 12.883], [-0.097, 5.343, 12.932], [-5.25, 7.948, 12.895], [-3.978, 10.598, 12.944], [1.156, 7.928, 12.985], [-1.372, 9.257, 12.962], [0.509, 3.437, 14.28], [-4.68, 6.003, 14.251], [-0.779, 0.861, 14.291], [-3.38, 8.569, 14.274], [-2.083, 4.708, 14.285], [-3.329, 2.14, 14.296], [-5.931, 3.437, 14.328], [1.802, 5.999, 14.352], [-0.78, 7.29, 14.328], [-6.578, 5.364, 15.664], [-4.007, 4.074, 15.655], [-2.716, 6.638, 15.663], [-0.131, 5.338, 15.683], [-1.424, 2.78, 15.696], [-5.288, 7.926, 15.687], [-3.995, 10.518, 15.705], [-1.427, 9.235, 15.701], [1.152, 7.927, 15.719], [-4.648, 5.999, 17.071], [-2.077, 4.716, 17.084], [0.507, 3.423, 17.084], [-5.936, 3.422, 17.104], [-3.368, 2.137, 17.086], [-0.784, 0.843, 17.093], [-3.356, 8.576, 17.082], [-0.785, 7.29, 17.096], [1.798, 5.995, 17.106], [-6.586, 5.356, 18.479], [-4.006, 4.065, 18.484], [-1.425, 2.776, 18.504], [-4.004, 10.515, 18.507], [-1.427, 9.224, 18.501], [1.156, 7.934, 18.496], [-5.3, 7.936, 18.485], [-2.721, 6.643, 18.468], [-0.138, 5.359, 18.482], [-0.782, 0.841, 19.904], [-5.944, 3.425, 19.913], [-3.362, 2.127, 19.908], [1.798, 6.004, 19.906], [-3.362, 8.584, 19.9], [-0.777, 7.289, 19.902], [0.504, 3.415, 19.896], [-4.658, 5.998, 19.888], [-2.076, 4.704, 19.899]]}}, {"contact_face": "(110)", "contact_strains_percent": [2.6, -3.3], "area_angstrom2": 89.8, "formula": "Al48Cr111P54", "electron_barrier_eV": 0.67, "hole_barrier_eV": 1.59, "interface_energy_J_per_m2": 1.46, "rough_electron_barriers_at_the_semiconductors_upper_and_lower_faces_from_the_field_in_its_middle_eV": [1.04, 0.3], "k_mesh": [4, 2, 1], "largest_force_eV_per_angstrom": 0.116, "relaxation_settled": true, "thickest_mixed_layer_angstrom": 1.9, "contact_atoms": 111, "contact_atoms_over_3.6_angstrom_from_the_semiconductors": 73, "structure_from_the_learned_potential": {"lattice_angstrom": [[7.738, 0.0, 0.0], [0.0, 11.608, 0.0], [1.893, -1.927, 36.942]], "species": ["Cr", "Cr", "Cr", "Cr", "Cr", "Cr", "Cr", "Cr", "Cr", "Cr", "Cr", "Cr", "Cr", "Cr", "Cr", "Cr", "Cr", "Cr", "P", "Cr", "Cr", "Cr", "Cr", "Cr", "Cr", "Cr", "Cr", "Cr", "Cr", "Cr", "Cr", "Cr", "P", "P", "P", "P", "P", "P", "Al", "Al", "Al", "Al", "Al", "Al", "P", "P", "P", "P", "P", "P", "Al", "Al", "Al", "Al", "Al", "Al", "P", "P", "P", "P", "P", "P", "Al", "Al", "Al", "Al", "Al", "Al", "P", "P", "P", "P", "P", "P", "Al", "Al", "Al", "Al", "Al", "Al", "P", "P", "P", "P", "P", "P", "Al", "Al", "Al", "Al", "Al", "Al", "P", "P", "P", "P", "P", "P", "Al", "Al", "Al", "Al", "Al", "Al", "P", "P", "P", "P", "P", "P", "Al", "Al", "Al", "Al", "Al", "Al", "P", "P", "P", "P", "P", "P", "Al", "Al", "Al", "Al", "Al", "Al", "Cr", "P", "P", "P", "P", "Cr", "Cr", "Cr", "Cr", "Cr", "Cr", "Cr", "Cr", "Cr", "Cr", "Cr", "Cr", "Cr", "Cr", "P", "Cr", "Cr", "Cr", "Cr", "Cr", "Cr", "Cr", "Cr", "Cr", "Cr", "Cr", "Cr", "Cr", "Cr", "Cr", "Cr", "Cr", "Cr", "Cr", "Cr", "Cr", "Cr", "Cr", "Cr", "Cr", "Cr", "Cr", "Cr", "Cr", "Cr", "Cr", "Cr", "Cr", "Cr", "Cr", "Cr", "Cr", "Cr", "Cr", "Cr", "Cr", "Cr", "Cr", "Cr", "Cr", "Cr", "Cr", "Cr", "Cr", "Cr", "Cr", "Cr", "Cr", "Cr", "Cr", "Cr", "Cr", "Cr", "Cr", "Cr", "Cr", "Cr", "Cr", "Cr", "Cr"], "cartesian_positions_angstrom": [[3.852, 3.87, -14.115], [0.024, 3.87, -14.113], [1.939, 2.395, -14.051], [1.938, 5.346, -14.051], [5.806, 2.413, -14.039], [5.806, 5.326, -14.04], [7.729, 6.76, -13.947], [3.883, 6.759, -13.947], [7.729, 0.98, -13.945], [3.885, 0.98, -13.944], [3.872, 9.674, -13.871], [7.741, 9.673, -13.871], [1.937, 11.12, -13.846], [1.937, 8.226, -13.845], [5.807, 11.124, -13.844], [5.806, 8.223, -13.843], [3.899, 2.548, -12.139], [7.716, 2.545, -12.138], [1.936, 3.87, -12.147], [3.898, 5.19, -12.137], [7.715, 5.194, -12.137], [5.806, 3.873, -12.156], [3.866, 8.127, -11.87], [3.867, 11.212, -11.871], [0.008, 8.129, -11.87], [0.008, 11.213, -11.87], [1.936, 6.643, -11.85], [1.935, 1.106, -11.848], [5.806, 6.656, -11.805], [5.807, 1.089, -11.803], [1.936, 9.676, -11.756], [5.805, 9.678, -11.744], [3.851, 1.292, -10.253], [3.852, 6.439, -10.25], [0.016, 1.293, -10.251], [0.017, 6.442, -10.248], [3.864, 9.67, -10.191], [0.004, 9.671, -10.191], [5.802, 1.808, -8.955], [5.805, 5.933, -8.949], [1.933, 1.777, -8.899], [1.936, 5.963, -8.894], [1.934, 9.674, -8.782], [5.803, 9.674, -8.785], [5.804, 3.87, -7.722], [1.935, 3.869, -7.714], [5.804, -0.001, -7.458], [5.803, 7.743, -7.456], [1.934, 7.765, -7.427], [1.935, 11.582, -7.428], [3.878, -0.006, -6.109], [3.87, 3.869, -6.233], [3.877, 7.746, -6.108], [-0.009, -0.006, -6.109], [0.0, 3.869, -6.233], [-0.009, 7.745, -6.108], [3.869, 1.935, -4.788], [3.869, 5.804, -4.788], [3.869, 9.673, -4.788], [0.0, 1.935, -4.788], [0.0, 5.804, -4.788], [0.0, 9.673, -4.788], [5.804, 9.673, -3.42], [5.804, 1.935, -3.42], [5.804, 5.804, -3.42], [1.935, 9.673, -3.42], [1.935, 1.935, -3.42], [1.935, 5.804, -3.42], [5.804, 11.608, -2.052], [5.804, 3.869, -2.052], [5.804, 7.738, -2.052], [1.935, 11.608, -2.052], [1.935, 3.869, -2.052], [1.935, 7.738, -2.052], [0.0, 7.738, -0.684], [0.0, 0.0, -0.684], [0.0, 3.869, -0.684], [3.869, 7.738, -0.684], [3.869, 0.0, -0.684], [3.869, 3.869, -0.684], [0.0, 9.673, 0.684], [0.0, 1.935, 0.684], [0.0, 5.804, 0.684], [3.869, 9.673, 0.684], [3.869, 1.935, 0.684], [3.869, 5.804, 0.684], [1.935, 5.804, 2.052], [1.935, 9.673, 2.052], [1.935, 1.935, 2.052], [5.804, 5.804, 2.052], [5.804, 9.673, 2.052], [5.804, 1.935, 2.052], [1.935, 7.738, 3.42], [1.935, 11.608, 3.42], [1.935, 3.869, 3.42], [5.804, 7.738, 3.42], [5.804, 11.608, 3.42], [5.804, 3.869, 3.42], [3.869, 3.869, 4.788], [3.869, 7.738, 4.788], [3.869, 0.0, 4.788], [7.738, 3.869, 4.788], [7.738, 7.738, 4.788], [7.738, 0.0, 4.788], [3.863, 5.752, 6.133], [3.872, 9.723, 6.13], [3.866, 1.935, 6.184], [7.746, 5.769, 6.179], [7.738, 9.706, 6.175], [7.721, 1.935, 6.185], [5.776, 5.608, 7.505], [5.777, 9.877, 7.516], [1.965, 9.778, 7.525], [1.965, 5.675, 7.548], [1.924, 1.934, 7.573], [5.79, 1.939, 7.599], [5.684, 7.742, 8.524], [2.286, 7.734, 8.65], [1.916, 0.047, 9.008], [1.914, 3.792, 9.052], [5.783, 3.798, 9.071], [5.784, 0.083, 9.082], [0.128, 7.739, 9.213], [0.032, 0.357, 10.486], [3.795, 0.321, 10.49], [7.724, 3.514, 10.526], [3.835, 3.553, 10.529], [5.561, 7.748, 10.8], [1.985, 7.747, 11.071], [0.042, 9.359, 11.115], [0.053, 6.13, 11.122], [3.739, 9.404, 11.163], [3.736, 6.092, 11.168], [7.725, 1.932, 12.681], [3.819, 1.935, 12.69], [5.77, 6.242, 12.788], [5.767, 9.253, 12.795], [1.898, 9.285, 12.802], [1.899, 6.226, 12.809], [5.766, 3.275, 12.782], [1.9, 3.306, 12.812], [1.897, 0.548, 12.826], [7.67, 7.745, 12.863], [7.691, 4.725, 12.879], [7.725, 10.753, 12.889], [3.853, 7.748, 12.91], [3.847, 4.706, 12.919], [5.774, 0.553, 12.916], [3.817, 10.776, 12.932], [1.896, 1.941, 14.76], [1.89, 7.75, 14.846], [5.769, 7.752, 14.849], [5.772, 1.991, 14.812], [5.772, 4.859, 14.84], [7.678, 0.499, 14.829], [7.701, 6.292, 14.86], [7.7, 3.392, 14.833], [7.706, 9.207, 14.86], [3.831, 6.29, 14.867], [3.825, 9.21, 14.866], [1.893, 4.827, 14.862], [3.854, 0.506, 14.844], [3.834, 3.387, 14.844], [5.773, 10.65, 14.859], [1.893, 10.666, 14.871], [7.696, 4.852, 16.885], [3.836, 4.851, 16.886], [1.895, 6.3, 16.903], [7.699, 7.749, 16.904], [5.767, 6.302, 16.9], [3.831, 7.748, 16.907], [1.895, 9.2, 16.903], [7.698, 10.646, 16.891], [5.767, 9.201, 16.892], [3.835, 10.646, 16.891], [1.895, 0.488, 16.845], [7.706, 1.944, 16.843], [5.768, 0.489, 16.876], [3.828, 1.944, 16.84], [1.896, 3.4, 16.86], [5.768, 3.399, 16.861], [7.699, 6.3, 18.95], [3.831, 6.302, 18.947], [1.896, 7.748, 18.958], [7.698, 9.196, 18.948], [5.766, 7.747, 18.959], [3.832, 9.194, 18.946], [1.897, 10.646, 18.922], [7.704, 0.489, 18.882], [5.765, 10.646, 18.925], [3.828, 0.49, 18.883], [1.896, 1.944, 18.865], [7.7, 3.398, 18.881], [5.767, 1.944, 18.864], [3.831, 3.397, 18.882], [1.897, 4.85, 18.92], [5.765, 4.851, 18.923], [7.7, 7.748, 21.021], [3.83, 7.748, 21.02], [1.895, 9.189, 21.007], [7.7, 10.639, 20.957], [5.766, 9.189, 21.008], [3.831, 10.64, 20.964], [1.896, 0.486, 20.901], [7.7, 1.944, 20.874], [5.767, 0.486, 20.901], [3.831, 1.944, 20.859], [1.896, 3.402, 20.899], [7.7, 4.856, 20.956], [5.766, 3.402, 20.899], [3.83, 4.856, 20.963], [1.895, 6.306, 21.008], [5.765, 6.305, 21.008]]}, "structure_relaxed_in_r2scan": {"lattice_angstrom": [[7.738, 0.0, 0.0], [0.0, 11.608, 0.0], [1.895, -1.925, 36.89]], "species": ["Cr", "Cr", "Cr", "Cr", "Cr", "Cr", "Cr", "Cr", "Cr", "Cr", "Cr", "Cr", "Cr", "Cr", "Cr", "Cr", "Cr", "Cr", "P", "Cr", "Cr", "Cr", "Cr", "Cr", "Cr", "Cr", "Cr", "Cr", "Cr", "Cr", "Cr", "Cr", "P", "P", "P", "P", "P", "P", "Al", "Al", "Al", "Al", "Al", "Al", "P", "P", "P", "P", "P", "P", "Al", "Al", "Al", "Al", "Al", "Al", "P", "P", "P", "P", "P", "P", "Al", "Al", "Al", "Al", "Al", "Al", "P", "P", "P", "P", "P", "P", "Al", "Al", "Al", "Al", "Al", "Al", "P", "P", "P", "P", "P", "P", "Al", "Al", "Al", "Al", "Al", "Al", "P", "P", "P", "P", "P", "P", "Al", "Al", "Al", "Al", "Al", "Al", "P", "P", "P", "P", "P", "P", "Al", "Al", "Al", "Al", "Al", "Al", "P", "P", "P", "P", "P", "P", "Al", "Al", "Al", "Al", "Al", "Al", "Cr", "P", "P", "P", "P", "Cr", "Cr", "Cr", "Cr", "Cr", "Cr", "Cr", "Cr", "Cr", "Cr", "Cr", "Cr", "Cr", "Cr", "P", "Cr", "Cr", "Cr", "Cr", "Cr", "Cr", "Cr", "Cr", "Cr", "Cr", "Cr", "Cr", "Cr", "Cr", "Cr", "Cr", "Cr", "Cr", "Cr", "Cr", "Cr", "Cr", "Cr", "Cr", "Cr", "Cr", "Cr", "Cr", "Cr", "Cr", "Cr", "Cr", "Cr", "Cr", "Cr", "Cr", "Cr", "Cr", "Cr", "Cr", "Cr", "Cr", "Cr", "Cr", "Cr", "Cr", "Cr", "Cr", "Cr", "Cr", "Cr", "Cr", "Cr", "Cr", "Cr", "Cr", "Cr", "Cr", "Cr", "Cr", "Cr", "Cr", "Cr", "Cr", "Cr"], "cartesian_positions_angstrom": [[3.826, 3.868, -14.075], [0.042, 3.87, -14.079], [1.936, 2.346, -14.045], [1.935, 5.396, -14.042], [5.804, 2.402, -14.0], [5.805, 5.338, -13.997], [7.725, 6.755, -13.947], [3.884, 6.756, -13.953], [7.724, 0.982, -13.953], [3.884, 0.982, -13.954], [3.867, 9.672, -13.902], [7.74, 9.672, -13.899], [1.935, 11.117, -13.835], [1.937, 8.232, -13.837], [5.804, 11.132, -13.839], [5.804, 8.214, -13.839], [3.886, 2.539, -12.131], [7.723, 2.538, -12.132], [1.935, 3.868, -12.166], [3.885, 5.198, -12.129], [7.726, 5.197, -12.131], [5.806, 3.872, -12.102], [3.863, 8.169, -11.865], [3.862, 11.174, -11.866], [0.007, 8.171, -11.87], [0.008, 11.174, -11.868], [1.937, 6.678, -11.86], [1.935, 1.071, -11.862], [5.804, 6.65, -11.823], [5.805, 1.098, -11.825], [1.936, 9.676, -11.784], [5.804, 9.676, -11.766], [3.855, 1.258, -10.252], [3.855, 6.472, -10.25], [0.015, 1.262, -10.252], [0.015, 6.47, -10.253], [3.862, 9.672, -10.164], [0.009, 9.673, -10.165], [5.804, 1.826, -8.988], [5.805, 5.914, -8.984], [1.935, 1.79, -8.933], [1.934, 5.948, -8.931], [1.935, 9.673, -8.775], [5.805, 9.674, -8.787], [5.804, 3.869, -7.716], [1.935, 3.868, -7.714], [5.804, 0.01, -7.469], [5.804, 7.731, -7.467], [1.935, 7.748, -7.435], [1.935, 11.598, -7.436], [3.88, -0.004, -6.117], [3.872, 3.869, -6.24], [3.88, 7.743, -6.117], [-0.01, -0.004, -6.117], [-0.002, 3.869, -6.24], [-0.01, 7.743, -6.116], [3.869, 1.935, -4.788], [3.869, 5.804, -4.788], [3.869, 9.673, -4.788], [0.0, 1.935, -4.788], [0.0, 5.804, -4.788], [0.0, 9.673, -4.788], [5.804, 9.673, -3.42], [5.804, 1.935, -3.42], [5.804, 5.804, -3.42], [1.935, 9.673, -3.42], [1.935, 1.935, -3.42], [1.935, 5.804, -3.42], [5.804, 11.608, -2.052], [5.804, 3.869, -2.052], [5.804, 7.738, -2.052], [1.935, 11.608, -2.052], [1.935, 3.869, -2.052], [1.935, 7.738, -2.052], [0.0, 7.738, -0.684], [0.0, 0.0, -0.684], [0.0, 3.869, -0.684], [3.869, 7.738, -0.684], [3.869, 0.0, -0.684], [3.869, 3.869, -0.684], [0.0, 9.673, 0.684], [0.0, 1.935, 0.684], [0.0, 5.804, 0.684], [3.869, 9.673, 0.684], [3.869, 1.935, 0.684], [3.869, 5.804, 0.684], [1.935, 5.804, 2.052], [1.935, 9.673, 2.052], [1.935, 1.935, 2.052], [5.804, 5.804, 2.052], [5.804, 9.673, 2.052], [5.804, 1.935, 2.052], [1.935, 7.738, 3.42], [1.935, 11.608, 3.42], [1.935, 3.869, 3.42], [5.804, 7.738, 3.42], [5.804, 11.608, 3.42], [5.804, 3.869, 3.42], [3.869, 3.869, 4.788], [3.869, 7.738, 4.788], [3.869, 0.0, 4.788], [7.738, 3.869, 4.788], [7.738, 7.738, 4.788], [7.738, 0.0, 4.788], [3.867, 5.756, 6.128], [3.879, 9.721, 6.128], [3.865, 1.935, 6.186], [7.751, 5.765, 6.166], [7.74, 9.711, 6.167], [7.723, 1.935, 6.187], [5.785, 5.606, 7.504], [5.785, 9.878, 7.529], [1.968, 9.783, 7.524], [1.967, 5.67, 7.55], [1.923, 1.941, 7.588], [5.791, 1.94, 7.612], [5.696, 7.737, 8.522], [2.277, 7.735, 8.629], [1.918, 0.049, 9.014], [1.917, 3.799, 9.064], [5.785, 3.81, 9.071], [5.787, 0.081, 9.094], [0.121, 7.741, 9.245], [0.032, 0.345, 10.509], [3.797, 0.342, 10.508], [7.718, 3.52, 10.548], [3.844, 3.528, 10.545], [5.511, 7.732, 10.795], [2.003, 7.748, 11.032], [0.032, 9.356, 11.104], [0.059, 6.127, 11.099], [3.747, 9.406, 11.152], [3.72, 6.08, 11.146], [7.704, 1.926, 12.698], [3.836, 1.929, 12.697], [5.761, 6.238, 12.801], [5.761, 9.218, 12.795], [1.892, 9.286, 12.814], [1.891, 6.227, 12.814], [5.764, 3.334, 12.839], [1.903, 3.314, 12.836], [1.902, 0.547, 12.854], [7.706, 7.737, 12.866], [7.686, 4.779, 12.904], [7.709, 10.715, 12.908], [3.81, 7.737, 12.921], [3.844, 4.746, 12.935], [5.774, 0.499, 12.976], [3.823, 10.757, 12.934], [1.897, 1.941, 14.761], [1.888, 7.753, 14.849], [5.771, 7.754, 14.839], [5.766, 2.002, 14.838], [5.768, 4.867, 14.86], [7.661, 0.518, 14.832], [7.702, 6.29, 14.864], [7.706, 3.382, 14.864], [7.715, 9.197, 14.865], [3.824, 6.293, 14.875], [3.811, 9.193, 14.876], [1.891, 4.811, 14.877], [3.868, 0.521, 14.851], [3.827, 3.38, 14.877], [5.767, 10.617, 14.883], [1.892, 10.675, 14.879], [7.694, 4.855, 16.889], [3.836, 4.857, 16.885], [1.892, 6.304, 16.889], [7.698, 7.746, 16.879], [5.768, 6.296, 16.878], [3.831, 7.746, 16.881], [1.891, 9.2, 16.889], [7.696, 10.64, 16.895], [5.768, 9.201, 16.87], [3.832, 10.64, 16.891], [1.894, 0.482, 16.838], [7.716, 1.948, 16.828], [5.768, 0.49, 16.906], [3.815, 1.948, 16.839], [1.894, 3.409, 16.869], [5.767, 3.396, 16.876], [7.701, 6.306, 18.931], [3.831, 6.307, 18.923], [1.892, 7.744, 18.923], [7.695, 9.197, 18.925], [5.766, 7.754, 18.924], [3.835, 9.196, 18.917], [1.9, 10.637, 18.895], [7.71, 0.485, 18.882], [5.76, 10.649, 18.904], [3.819, 0.487, 18.884], [1.886, 1.94, 18.863], [7.702, 3.401, 18.88], [5.773, 1.948, 18.848], [3.828, 3.4, 18.882], [1.9, 4.859, 18.897], [5.76, 4.856, 18.908], [7.701, 7.749, 20.963], [3.828, 7.748, 20.957], [1.896, 9.183, 20.973], [7.702, 10.626, 20.911], [5.764, 9.18, 20.977], [3.828, 10.634, 20.927], [1.887, 0.476, 20.882], [7.696, 1.944, 20.881], [5.774, 0.476, 20.874], [3.835, 1.945, 20.818], [1.886, 3.408, 20.881], [7.703, 4.873, 20.917], [5.774, 3.415, 20.879], [3.828, 4.864, 20.932], [1.896, 6.313, 20.978], [5.765, 6.316, 20.978]]}}, {"contact_face": "(110)", "contact_strains_percent": [2.6, -3.3], "area_angstrom2": 44.9, "formula": "Al24Cr52P27", "electron_barrier_eV": 1.04, "hole_barrier_eV": 1.21, "interface_energy_J_per_m2": 1.38, "k_mesh": [6, 4, 1], "largest_force_eV_per_angstrom": 0.067, "relaxation_settled": true, "thickest_mixed_layer_angstrom": 0.3, "contact_atoms": 52, "contact_atoms_over_3.6_angstrom_from_the_semiconductors": 26, "structure_from_the_learned_potential": {"lattice_angstrom": [[3.869, 3.869, 0.0], [-7.738, 3.869, 0.0], [1.826, 0.857, 35.994]], "species": ["Cr", "Cr", "Cr", "Cr", "Cr", "Cr", "Cr", "Cr", "Cr", "P", "Cr", "Cr", "P", "Cr", "Cr", "Cr", "P", "Al", "Al", "Al", "P", "P", "P", "Al", "Al", "Al", "P", "P", "P", "Al", "Al", "Al", "P", "P", "P", "Al", "Al", "Al", "P", "P", "P", "Al", "Al", "Al", "P", "P", "P", "Al", "Al", "Al", "P", "P", "P", "Al", "Al", "Al", "P", "P", "P", "Al", "Al", "Al", "P", "Cr", "Cr", "Cr", "P", "Cr", "Cr", "P", "Cr", "Cr", "Cr", "Cr", "Cr", "Cr", "Cr", "Cr", "Cr", "Cr", "Cr", "Cr", "Cr", "Cr", "Cr", "Cr", "Cr", "Cr", "Cr", "Cr", "Cr", "Cr", "Cr", "Cr", "Cr", "Cr", "Cr", "Cr", "Cr", "Cr", "Cr", "Cr", "Cr"], "cartesian_positions_angstrom": [[-1.946, 1.554, -13.404], [0.474, 1.076, -13.32], [0.002, 3.486, -13.324], [2.418, 2.99, -13.297], [-4.82, 4.442, -13.269], [-2.435, 4.006, -13.259], [-0.493, 5.911, -13.262], [-2.905, 6.416, -13.252], [-1.113, 2.398, -11.434], [3.42, 3.948, -11.366], [1.46, 2.023, -11.359], [0.964, 4.536, -11.33], [-3.446, 3.125, -11.276], [-1.382, 4.925, -11.277], [-5.802, 3.522, -11.288], [-3.893, 5.491, -11.13], [0.204, 3.094, -9.723], [-5.396, 5.75, -8.943], [-2.525, 5.736, -8.944], [-1.803, 1.946, -8.892], [-5.829, 3.812, -7.614], [2.057, 3.867, -7.506], [-2.027, 3.879, -7.514], [-3.933, 3.845, -6.154], [0.064, 0.015, -6.128], [0.008, 3.878, -6.205], [-3.869, 5.804, -4.788], [0.0, 1.935, -4.788], [0.0, 5.804, -4.788], [-1.935, 1.935, -3.42], [-1.935, 5.804, -3.42], [-5.804, 5.804, -3.42], [-1.935, 3.869, -2.052], [-5.804, 3.869, -2.052], [1.935, 3.869, -2.052], [0.0, 0.0, -0.684], [0.0, 3.869, -0.684], [-3.869, 3.869, -0.684], [0.0, 1.935, 0.684], [0.0, 5.804, 0.684], [-3.869, 5.804, 0.684], [-1.935, 5.804, 2.052], [1.935, 1.935, 2.052], [-1.935, 1.935, 2.052], [-5.804, 3.869, 3.42], [1.935, 3.869, 3.42], [-1.935, 3.869, 3.42], [0.0, 3.869, 4.788], [-3.869, 3.869, 4.788], [0.0, 0.0, 4.788], [0.014, 5.81, 6.159], [-3.911, 5.791, 6.16], [0.028, 1.941, 6.16], [-1.962, 5.738, 7.478], [-1.894, 2.004, 7.52], [-5.817, 5.793, 7.601], [-5.808, 3.736, 8.876], [1.928, 3.97, 8.884], [-1.879, 3.9, 8.982], [-3.883, 7.61, 10.268], [0.066, 4.467, 10.309], [-3.818, 3.469, 10.312], [-5.034, 5.603, 11.095], [-3.558, 1.959, 12.502], [0.884, 3.332, 12.651], [-1.589, 3.874, 12.668], [-1.186, 1.519, 12.657], [-6.469, 4.847, 12.705], [-3.954, 4.357, 12.733], [-2.013, 6.264, 12.744], [-4.341, 6.92, 12.806], [-0.61, 4.848, 14.628], [-2.506, 2.894, 14.64], [1.797, 4.375, 14.636], [-0.105, 2.433, 14.641], [-4.921, 3.394, 14.668], [-5.417, 5.809, 14.696], [-3.01, 5.339, 14.697], [-7.356, 3.889, 14.776], [-1.561, 3.87, 16.67], [0.843, 3.403, 16.65], [-3.494, 1.934, 16.671], [-3.963, 4.346, 16.665], [-4.47, 6.784, 16.684], [-1.088, 1.464, 16.679], [-2.032, 6.284, 16.688], [-6.396, 4.845, 16.681], [-0.592, 4.837, 18.685], [1.821, 4.359, 18.691], [-2.532, 2.908, 18.684], [-3.011, 5.323, 18.687], [-7.365, 3.872, 18.688], [-0.114, 2.423, 18.681], [-4.942, 3.382, 18.687], [-5.431, 5.805, 18.679], [-3.508, 1.951, 20.721], [-1.085, 1.452, 20.689], [-1.569, 3.879, 20.692], [-2.04, 6.286, 20.697], [-6.39, 4.824, 20.681], [0.85, 3.392, 20.686], [-3.975, 4.352, 20.704], [-4.452, 6.755, 20.702]]}, "structure_relaxed_in_r2scan": {"lattice_angstrom": [[3.869, 3.869, 0.0], [-7.738, 3.869, 0.0], [1.837, 0.859, 35.941]], "species": ["Cr", "Cr", "Cr", "Cr", "Cr", "Cr", "Cr", "Cr", "Cr", "P", "Cr", "Cr", "P", "Cr", "Cr", "Cr", "P", "Al", "Al", "Al", "P", "P", "P", "Al", "Al", "Al", "P", "P", "P", "Al", "Al", "Al", "P", "P", "P", "Al", "Al", "Al", "P", "P", "P", "Al", "Al", "Al", "P", "P", "P", "Al", "Al", "Al", "P", "P", "P", "Al", "Al", "Al", "P", "P", "P", "Al", "Al", "Al", "P", "Cr", "Cr", "Cr", "P", "Cr", "Cr", "P", "Cr", "Cr", "Cr", "Cr", "Cr", "Cr", "Cr", "Cr", "Cr", "Cr", "Cr", "Cr", "Cr", "Cr", "Cr", "Cr", "Cr", "Cr", "Cr", "Cr", "Cr", "Cr", "Cr", "Cr", "Cr", "Cr", "Cr", "Cr", "Cr", "Cr", "Cr", "Cr", "Cr"], "cartesian_positions_angstrom": [[-1.968, 1.551, -13.367], [0.455, 1.1, -13.317], [-0.019, 3.49, -13.311], [2.388, 3.005, -13.3], [-4.827, 4.433, -13.228], [-2.43, 4.004, -13.274], [-0.5, 5.898, -13.266], [-2.938, 6.43, -13.203], [-1.123, 2.409, -11.42], [3.413, 3.951, -11.388], [1.441, 2.035, -11.353], [0.957, 4.564, -11.307], [-3.45, 3.123, -11.313], [-1.423, 4.934, -11.294], [-5.807, 3.513, -11.303], [-3.9, 5.482, -11.133], [0.2, 3.091, -9.709], [-5.406, 5.726, -8.943], [-2.491, 5.75, -8.96], [-1.807, 1.93, -8.886], [-5.825, 3.806, -7.596], [2.046, 3.853, -7.511], [-2.017, 3.878, -7.528], [-3.922, 3.848, -6.155], [0.057, 0.014, -6.128], [0.007, 3.877, -6.2], [-3.869, 5.804, -4.788], [0.0, 1.935, -4.788], [0.0, 5.804, -4.788], [-1.935, 1.935, -3.42], [-1.935, 5.804, -3.42], [-5.804, 5.804, -3.42], [-1.935, 3.869, -2.052], [-5.804, 3.869, -2.052], [1.935, 3.869, -2.052], [0.0, 0.0, -0.684], [0.0, 3.869, -0.684], [-3.869, 3.869, -0.684], [0.0, 1.935, 0.684], [0.0, 5.804, 0.684], [-3.869, 5.804, 0.684], [-1.935, 5.804, 2.052], [1.935, 1.935, 2.052], [-1.935, 1.935, 2.052], [-5.804, 3.869, 3.42], [1.935, 3.869, 3.42], [-1.935, 3.869, 3.42], [0.0, 3.869, 4.788], [-3.869, 3.869, 4.788], [0.0, 0.0, 4.788], [0.016, 5.809, 6.161], [-3.91, 5.793, 6.163], [0.028, 1.938, 6.162], [-1.96, 5.746, 7.478], [-1.894, 1.988, 7.525], [-5.816, 5.794, 7.6], [-5.791, 3.744, 8.886], [1.93, 3.957, 8.91], [-1.872, 3.896, 8.962], [-3.863, 7.606, 10.271], [0.05, 4.428, 10.336], [-3.79, 3.469, 10.315], [-5.04, 5.598, 11.086], [-3.551, 1.965, 12.511], [0.874, 3.354, 12.669], [-1.578, 3.866, 12.678], [-1.184, 1.511, 12.694], [-6.502, 4.842, 12.692], [-3.973, 4.359, 12.728], [-2.019, 6.254, 12.77], [-4.349, 6.912, 12.799], [-0.628, 4.862, 14.584], [-2.505, 2.886, 14.608], [1.801, 4.36, 14.648], [-0.099, 2.437, 14.65], [-4.945, 3.41, 14.676], [-5.426, 5.816, 14.691], [-3.035, 5.335, 14.7], [-7.36, 3.896, 14.743], [-1.567, 3.875, 16.647], [0.838, 3.404, 16.64], [-3.501, 1.941, 16.652], [-3.972, 4.352, 16.655], [-4.473, 6.774, 16.676], [-1.091, 1.463, 16.659], [-2.037, 6.293, 16.675], [-6.402, 4.851, 16.674], [-0.594, 4.835, 18.649], [1.818, 4.36, 18.664], [-2.542, 2.91, 18.651], [-3.015, 5.332, 18.669], [-7.37, 3.877, 18.664], [-0.119, 2.428, 18.65], [-4.945, 3.388, 18.673], [-5.436, 5.811, 18.658], [-3.512, 1.956, 20.679], [-1.093, 1.456, 20.644], [-1.568, 3.883, 20.655], [-2.041, 6.293, 20.664], [-6.397, 4.835, 20.645], [0.849, 3.4, 20.642], [-3.975, 4.356, 20.678], [-4.455, 6.764, 20.668]]}}, {"contact_face": "(211)", "contact_strains_percent": [5.3, -3.3], "area_angstrom2": 59.9, "formula": "Al31Cr66P36", "electron_barrier_eV": 0.69, "hole_barrier_eV": 1.57, "interface_energy_J_per_m2": 1.69, "rough_electron_barriers_at_the_semiconductors_upper_and_lower_faces_from_the_field_in_its_middle_eV": [0.55, 0.83], "depth_of_the_deepest_atom_whose_bonding_differs_from_the_bulks_angstrom": 4.0, "k_mesh": [4, 4, 1], "largest_force_eV_per_angstrom": 0.059, "relaxation_settled": true, "thickest_mixed_layer_angstrom": 0.4, "contact_atoms": 66, "contact_atoms_over_3.6_angstrom_from_the_semiconductors": 38, "structure_from_the_learned_potential": {"lattice_angstrom": [[7.738, 0.0, 0.0], [0.0, 7.738, 0.0], [-1.587, -0.089, 34.772]], "species": ["Cr", "Cr", "Cr", "Cr", "Cr", "Cr", "Cr", "Cr", "Cr", "Cr", "Cr", "Cr", "Cr", "Cr", "Cr", "Cr", "Cr", "Cr", "P", "P", "P", "Cr", "Al", "Al", "P", "P", "P", "P", "Al", "Al", "Al", "Al", "Al", "P", "P", "P", "P", "Al", "Al", "Al", "Al", "P", "P", "P", "P", "Al", "Al", "Al", "Al", "P", "P", "P", "P", "Al", "Al", "Al", "Al", "P", "P", "P", "P", "Al", "Al", "Al", "Al", "P", "P", "P", "P", "Al", "Al", "Al", "Al", "P", "P", "P", "P", "Al", "Al", "Al", "Al", "P", "P", "P", "P", "Cr", "Cr", "Cr", "Cr", "Cr", "P", "Cr", "Cr", "Cr", "Cr", "Cr", "Cr", "Cr", "Cr", "Cr", "Cr", "Cr", "Cr", "Cr", "Cr", "Cr", "Cr", "Cr", "Cr", "Cr", "Cr", "Cr", "Cr", "Cr", "Cr", "Cr", "Cr", "Cr", "Cr", "Cr", "Cr", "Cr", "Cr", "Cr", "Cr", "Cr", "Cr", "Cr", "Cr", "Cr", "Cr", "Cr", "Cr"], "cartesian_positions_angstrom": [[0.321, 7.736, -12.802], [0.322, 3.869, -12.802], [5.479, 3.872, -12.754], [5.479, 7.735, -12.756], [2.928, 7.723, -12.786], [2.928, 3.883, -12.786], [7.156, 5.804, -11.774], [2.023, 1.932, -11.773], [7.143, 1.934, -11.728], [1.993, 5.803, -11.628], [4.678, 1.934, -11.584], [4.626, 5.802, -11.57], [3.778, 3.957, -10.556], [3.782, 7.648, -10.56], [6.44, 7.698, -10.389], [6.44, 3.909, -10.39], [1.195, 0.064, -10.543], [1.193, 3.803, -10.55], [0.189, 5.8, -9.681], [3.068, 1.931, -9.791], [7.712, 1.936, -9.552], [2.475, 5.801, -9.346], [5.359, 1.934, -9.0], [5.139, 5.803, -8.997], [1.937, 7.426, -7.47], [1.938, 4.183, -7.469], [5.766, 7.716, -7.623], [5.766, 3.889, -7.624], [3.853, 3.888, -6.16], [3.852, -0.019, -6.16], [-0.025, 3.921, -6.178], [-0.026, -0.053, -6.177], [1.687, 1.936, -7.934], [3.869, 5.804, -4.788], [3.869, 1.935, -4.788], [0.0, 5.804, -4.788], [0.0, 1.935, -4.788], [5.804, 1.935, -3.42], [5.804, 5.804, -3.42], [1.935, 1.935, -3.42], [1.935, 5.804, -3.42], [5.804, 3.869, -2.052], [5.804, 0.0, -2.052], [1.935, 3.869, -2.052], [1.935, 0.0, -2.052], [0.0, 0.0, -0.684], [0.0, 3.869, -0.684], [3.869, 0.0, -0.684], [3.869, 3.869, -0.684], [0.0, 1.935, 0.684], [0.0, 5.804, 0.684], [3.869, 1.935, 0.684], [3.869, 5.804, 0.684], [1.935, 5.804, 2.052], [1.935, 1.935, 2.052], [5.804, 5.804, 2.052], [5.804, 1.935, 2.052], [1.935, 0.0, 3.42], [1.935, 3.869, 3.42], [5.804, 0.0, 3.42], [5.804, 3.869, 3.42], [3.869, 3.869, 4.788], [3.869, 0.0, 4.788], [7.738, 3.869, 4.788], [7.738, 0.0, 4.788], [3.871, 5.809, 6.158], [3.911, 1.932, 6.172], [7.71, 5.808, 6.166], [7.721, 1.927, 6.17], [1.948, 1.908, 7.466], [1.924, 5.827, 7.484], [5.782, 5.808, 7.551], [5.821, 1.935, 7.598], [1.933, 3.856, 8.788], [1.935, 0.008, 8.881], [5.823, 3.903, 8.983], [5.79, 7.712, 8.994], [3.782, 3.8, 10.213], [0.11, 3.922, 10.26], [0.038, 0.029, 10.296], [3.814, 7.676, 10.311], [7.347, 2.05, 11.633], [0.615, 5.786, 11.776], [3.873, 5.596, 11.792], [3.724, 1.97, 11.795], [5.566, 3.568, 12.752], [3.32, 7.657, 12.821], [0.289, 0.004, 12.826], [2.87, 3.79, 12.86], [0.455, 3.792, 12.866], [5.698, 7.621, 13.09], [2.138, 5.796, 13.702], [2.16, 1.81, 13.816], [7.206, 5.722, 13.872], [4.751, 5.656, 13.925], [4.726, 1.888, 13.942], [7.28, 1.841, 13.953], [1.292, 7.652, 14.984], [6.417, 3.779, 15.038], [3.81, 3.79, 15.044], [1.227, 3.786, 15.044], [3.848, 7.622, 15.088], [6.454, 7.653, 15.223], [2.99, 1.841, 16.183], [2.99, 5.721, 16.177], [0.448, 1.857, 16.195], [0.444, 5.712, 16.162], [5.577, 1.857, 16.23], [5.584, 5.698, 16.227], [2.148, 7.648, 17.356], [2.145, 3.786, 17.351], [7.319, 7.648, 17.378], [7.308, 3.782, 17.362], [4.705, 7.645, 17.396], [4.715, 3.784, 17.366], [1.301, 5.713, 18.506], [1.303, 1.848, 18.508], [6.456, 5.712, 18.515], [6.451, 1.848, 18.518], [3.857, 5.714, 18.516], [3.861, 1.847, 18.516], [0.448, 3.781, 19.653], [0.45, 7.65, 19.659], [5.588, 3.782, 19.657], [5.589, 7.648, 19.658], [3.017, 3.779, 19.667], [3.014, 7.65, 19.672], [7.321, 1.846, 20.796], [7.33, 5.715, 20.804], [4.728, 1.846, 20.833], [4.721, 5.714, 20.822], [2.187, 1.847, 20.83], [2.161, 5.714, 20.851]]}, "structure_relaxed_in_r2scan": {"lattice_angstrom": [[7.738, 0.0, 0.0], [0.0, 7.738, 0.0], [-1.575, -0.088, 34.762]], "species": ["Cr", "Cr", "Cr", "Cr", "Cr", "Cr", "Cr", "Cr", "Cr", "Cr", "Cr", "Cr", "Cr", "Cr", "Cr", "Cr", "Cr", "Cr", "P", "P", "P", "Cr", "Al", "Al", "P", "P", "P", "P", "Al", "Al", "Al", "Al", "Al", "P", "P", "P", "P", "Al", "Al", "Al", "Al", "P", "P", "P", "P", "Al", "Al", "Al", "Al", "P", "P", "P", "P", "Al", "Al", "Al", "Al", "P", "P", "P", "P", "Al", "Al", "Al", "Al", "P", "P", "P", "P", "Al", "Al", "Al", "Al", "P", "P", "P", "P", "Al", "Al", "Al", "Al", "P", "P", "P", "P", "Cr", "Cr", "Cr", "Cr", "Cr", "P", "Cr", "Cr", "Cr", "Cr", "Cr", "Cr", "Cr", "Cr", "Cr", "Cr", "Cr", "Cr", "Cr", "Cr", "Cr", "Cr", "Cr", "Cr", "Cr", "Cr", "Cr", "Cr", "Cr", "Cr", "Cr", "Cr", "Cr", "Cr", "Cr", "Cr", "Cr", "Cr", "Cr", "Cr", "Cr", "Cr", "Cr", "Cr", "Cr", "Cr", "Cr", "Cr"], "cartesian_positions_angstrom": [[0.304, 7.745, -12.821], [0.299, 3.861, -12.828], [5.467, 3.878, -12.788], [5.464, 7.726, -12.791], [2.909, 7.72, -12.801], [2.911, 3.886, -12.801], [7.154, 5.804, -11.768], [1.999, 1.936, -11.748], [7.083, 1.932, -11.755], [1.951, 5.802, -11.629], [4.672, 1.932, -11.609], [4.633, 5.806, -11.577], [3.758, 3.999, -10.564], [3.758, 7.611, -10.566], [6.444, 7.689, -10.372], [6.443, 3.914, -10.373], [1.201, 0.037, -10.524], [1.199, 3.829, -10.529], [0.163, 5.801, -9.661], [3.126, 1.937, -9.8], [7.746, 1.932, -9.612], [2.508, 5.797, -9.402], [5.39, 1.932, -8.991], [5.13, 5.802, -8.999], [1.94, 7.438, -7.48], [1.941, 4.172, -7.474], [5.763, 7.716, -7.619], [5.763, 3.887, -7.619], [3.86, 3.887, -6.164], [3.858, -0.018, -6.166], [-0.03, 3.924, -6.184], [-0.03, -0.055, -6.185], [1.722, 1.937, -7.961], [3.869, 5.804, -4.788], [3.869, 1.935, -4.788], [0.0, 5.804, -4.788], [0.0, 1.935, -4.788], [5.804, 1.935, -3.42], [5.804, 5.804, -3.42], [1.935, 1.935, -3.42], [1.935, 5.804, -3.42], [5.804, 3.869, -2.052], [5.804, 0.0, -2.052], [1.935, 3.869, -2.052], [1.935, 0.0, -2.052], [0.0, 0.0, -0.684], [0.0, 3.869, -0.684], [3.869, 0.0, -0.684], [3.869, 3.869, -0.684], [0.0, 1.935, 0.684], [0.0, 5.804, 0.684], [3.869, 1.935, 0.684], [3.869, 5.804, 0.684], [1.935, 5.804, 2.052], [1.935, 1.935, 2.052], [5.804, 5.804, 2.052], [5.804, 1.935, 2.052], [1.935, 0.0, 3.42], [1.935, 3.869, 3.42], [5.804, 0.0, 3.42], [5.804, 3.869, 3.42], [3.869, 3.869, 4.788], [3.869, 0.0, 4.788], [7.738, 3.869, 4.788], [7.738, 0.0, 4.788], [3.879, 5.809, 6.153], [3.916, 1.932, 6.168], [7.726, 5.808, 6.165], [7.735, 1.928, 6.169], [1.96, 1.912, 7.487], [1.94, 5.827, 7.5], [5.794, 5.803, 7.548], [5.83, 1.935, 7.594], [1.964, 3.863, 8.81], [1.96, 0.008, 8.903], [5.834, 3.899, 8.964], [5.811, 7.709, 8.977], [3.821, 3.794, 10.249], [0.118, 3.918, 10.257], [0.045, 0.028, 10.299], [3.861, 7.698, 10.337], [7.301, 2.06, 11.615], [0.661, 5.758, 11.784], [3.899, 5.59, 11.806], [3.693, 1.989, 11.795], [5.551, 3.588, 12.79], [3.286, 7.672, 12.836], [0.228, -0.017, 12.836], [2.914, 3.799, 12.913], [0.365, 3.785, 12.891], [5.659, 7.632, 13.056], [2.117, 5.788, 13.741], [2.136, 1.806, 13.825], [7.18, 5.715, 13.855], [4.729, 5.663, 13.955], [4.693, 1.899, 13.957], [7.268, 1.842, 13.976], [1.266, 7.648, 15.018], [6.392, 3.775, 15.066], [3.799, 3.787, 15.068], [1.222, 3.798, 15.06], [3.843, 7.63, 15.065], [6.418, 7.666, 15.202], [2.971, 1.853, 16.199], [2.972, 5.722, 16.193], [0.43, 1.847, 16.184], [0.423, 5.717, 16.155], [5.562, 1.864, 16.242], [5.569, 5.691, 16.225], [2.132, 7.646, 17.332], [2.13, 3.782, 17.342], [7.302, 7.65, 17.371], [7.302, 3.783, 17.373], [4.699, 7.646, 17.398], [4.71, 3.788, 17.372], [1.289, 5.719, 18.504], [1.287, 1.847, 18.518], [6.457, 5.716, 18.516], [6.456, 1.846, 18.51], [3.843, 5.715, 18.506], [3.845, 1.842, 18.503], [0.443, 3.78, 19.649], [0.455, 7.651, 19.653], [5.576, 3.783, 19.646], [5.582, 7.648, 19.64], [3.011, 3.778, 19.664], [3.008, 7.656, 19.665], [7.314, 1.847, 20.8], [7.318, 5.715, 20.788], [4.726, 1.846, 20.809], [4.723, 5.718, 20.803], [2.174, 1.85, 20.825], [2.143, 5.71, 20.832]]}}], "notes_on_the_results": {"notes": ["in cells 1, 2, 3 and 4 the two interfaces together are rich in the semiconductor's anions, as the search could choose among a face's endings and add atoms; a real contact with fewer to draw on could have another barrier", "in 1 of its 4 cells the two crystals have mixed, so the interface isn't abrupt: the barrier there is that of the mixed layer found, and not of the contact's own crystal and face, and the interface energy includes the heat of that reaction, as far as this thin cell and short search let it go", "the search could add or remove atoms at the chemical potentials given, as if from a reservoir, and the interface energy includes what that gained; had the two crystals been their only source, with pure elements left over, the same cells would give 2.00 J/m², or less if those elements reacted in turn"]}, "run_times": ["structure search with the learned potential PET-MAD, 8 runs (103 to 213 atoms): 557 to 1,388 s each on 16 vCPUs (AMD EPYC, Intel Xeon).", "r²SCAN relaxation in our DFT code, 4 runs (103 to 213 atoms): 119 to 220 s each on 16 vCPUs (AMD EPYC).", "r²SCAN single point in our DFT code (170 atoms): 2,335 s on 16 vCPUs (Intel Xeon).", "r²SCAN single point in our DFT code, 3 runs (103 to 213 atoms): 100 to 197 s each on 16 vCPUs (AMD EPYC)."]}